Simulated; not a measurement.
{"material": "amorphous Al₀.₆Si₀.₄O₁.₇ on InGaP₂", "family": "amorphous insulators on silicon, germanium and other cubic channels", "design": {"channel": "InGaP2", "host": "Al", "guest": "Si", "share": 0.4, "nitrogen": 0}, "what": "one periodic stack of amorphous Al₀.₆Si₀.₄O₁.₇ and InGaP₂(001), with two interfaces", "formula": "Al34Ga24In24O109P40Si23", "method": "A stack is periodic, with two abrupt interfaces on InGaP₂(001), and has no native oxide, interlayer, hydrogen or fixed charge. Both of the channel's faces end in Ga and In. The insulator has just enough extra anions to take the electrons of the faces' cut bonds. The channel is an unstrained, ordered cell of eight atoms, and not a random alloy. The insulator was melted and quenched between the faces by the learned potential PET-MAD, with every mass set to 25 u, under restraints that keep the channel whole, its back bonds free of anions, the anions apart and the film unpolarised. Then r²SCAN relaxed it for up to about eight steps at one k-point, with the channel's inner planes held, and lined up the two sides by the potentials at their atoms. The insulator's edges are medians over 6 cells of the glass alone, which PET-MAD quenched and r²SCAN relaxed. They are from PBE0 with 1/ε∞ of exact exchange, in one snapshot of PET-MAD's zero-point and 300 K vibrations. The channel's edges are HSE06's at r²SCAN's lattice, with the valence edge raised as spin–orbit coupling raises r²SCAN's. The code is our DFT code, but for the channel's lattice and spin–orbit shift and the glass's ε∞, which are VASP's.", "check_against_measurements": {"summary": "This method failed its check, against internal photoemission from one group on 12 channels and photoemission from seven groups on silicon. Between channels, a change in the insulator's conduction edge over the channel's valence edge was 0.68 eV off (root mean square), where 0.5 was allowed and predicting no change gives 0.70. A change of insulator was 0.69 eV off for electrons, against 0.64, and 0.87 for holes, against 0.92. Without silica, both were about twice as far off as predicting no change. Against internal photoemission, the conduction edges of insulators other than silica lay 0.5 eV too low on silicon, on average, and 0.5 eV too high on germanium. Barriers for holes were 0.7 eV too high on average, and Al₂O₃'s and HfO₂'s on silicon 0.9 to 2.3 eV too high. Nine of the alloy channels weren't compared, SiGe among them. The channel's gap, which the barrier for electrons subtracts, is unchecked, as are the density, the permittivity and the bonds.", "properties": {}}, "caveats": ["The potential feels no long-range field, and it sets where the ions near the interface end up, and so the interface's dipole. Melting eight pairs again in r²SCAN moved their mean barriers by up to 0.7 eV, and the standard errors leave that out.", "A stack has a gap if r²SCAN gives it over 0.3 eV at its one k-point. The others are averaged in, and the mean is unsound if they are the majority.", "By our own rule, a cell is partly crystallised if its cations' strongest Bragg peak is over half a perfect crystal's. Glassy ones have 0.15 to 0.4 of it, and some lie between.", "The hybrid's gaps of these glasses can miss those of real films by about 2 eV either way. Silica's is 9.9 eV against a measured 8.9 (Afanas'ev and Stesmans, 2000)."], "this_stack": {"electron_barrier_ev": 3.041, "hole_barrier_ev": 3.356, "r2scan_gap_at_one_k_point_ev": 1.612}, "mean_of_all_stacks": {"electron_barrier_ev": 2.999, "hole_barrier_ev": 3.4, "percent_with_a_gap": 100.0}, "partly_crystallised": false, "strongest_bragg_peak_of_the_cations": 0.241, "mean_atom_of_the_channel_faces": {"bonds_to_insulator_anions": 2.125, "bonds_to_insulator_cations": 0.438, "bonds_along_the_face": 0.0, "share_with_under_four_bonds": 0.062}, "largest_force_left_ev_angstrom": 0.435, "quench_ps": 13.8, "structure_from_learned_potential": {"lattice_angstrom": [[11.355, 0.0, 0.0], [0.0, 11.355, 0.0], [0.0, 0.0, 32.963]], "sites_fractional": [["Ga", 0.9908, 0.9981, 0.4206], ["In", 0.2228, 0.2274, 0.4302], ["Ga", 0.0407, 0.4963, 0.4248], ["In", 0.2436, 0.7442, 0.4364], ["Ga", 0.5399, 0.0297, 0.4428], ["In", 0.7698, 0.2529, 0.4323], ["Ga", 0.5139, 0.5233, 0.4251], ["In", 0.7566, 0.7353, 0.4396], ["P", 0.1306, 0.3659, 0.38], ["P", 0.3974, 0.1249, 0.396], ["P", 0.1147, 0.8634, 0.3869], ["P", 0.3869, 0.6387, 0.3849], ["P", 0.623, 0.3771, 0.3907], ["P", 0.8848, 0.1339, 0.3828], ["P", 0.6245, 0.8775, 0.396], ["P", 0.8979, 0.6236, 0.392], ["Ga", 0.0027, 0.253, 0.3412], ["In", 0.256, 0.9995, 0.3479], ["Ga", 0.9997, 0.7476, 0.3442], ["In", 0.2607, 0.508, 0.3428], ["Ga", 0.5016, 0.2508, 0.3474], ["In", 0.7457, 0.9965, 0.3456], ["Ga", 0.506, 0.7595, 0.3457], ["In", 0.7562, 0.5044, 0.3462], ["P", 0.1144, 0.125, 0.3014], ["P", 0.3856, 0.375, 0.3014], ["P", 0.1144, 0.625, 0.3014], ["P", 0.3856, 0.875, 0.3014], ["P", 0.6144, 0.125, 0.3014], ["P", 0.8856, 0.375, 0.3014], ["P", 0.6144, 0.625, 0.3014], ["P", 0.8856, 0.875, 0.3014], ["Ga", 0.0, 0.0, 0.2583], ["In", 0.25, 0.25, 0.2583], ["Ga", 0.0, 0.5, 0.2583], ["In", 0.25, 0.75, 0.2583], ["Ga", 0.5, 0.0, 0.2583], ["In", 0.75, 0.25, 0.2583], ["Ga", 0.5, 0.5, 0.2583], ["In", 0.75, 0.75, 0.2583], ["P", 0.1144, 0.375, 0.2153], ["P", 0.3856, 0.125, 0.2153], ["P", 0.1144, 0.875, 0.2153], ["P", 0.3856, 0.625, 0.2153], ["P", 0.6144, 0.375, 0.2153], ["P", 0.8856, 0.125, 0.2153], ["P", 0.6144, 0.875, 0.2153], ["P", 0.8856, 0.625, 0.2153], ["Ga", 0.0, 0.25, 0.1722], ["In", 0.25, 0.0, 0.1722], ["Ga", 0.0, 0.75, 0.1722], ["In", 0.25, 0.5, 0.1722], ["Ga", 0.5, 0.25, 0.1722], ["In", 0.75, 0.0, 0.1722], ["Ga", 0.5, 0.75, 0.1722], ["In", 0.75, 0.5, 0.1722], ["P", 0.1144, 0.125, 0.1292], ["P", 0.3856, 0.375, 0.1292], ["P", 0.1144, 0.625, 0.1292], ["P", 0.3856, 0.875, 0.1292], ["P", 0.6144, 0.125, 0.1292], ["P", 0.8856, 0.375, 0.1292], ["P", 0.6144, 0.625, 0.1292], ["P", 0.8856, 0.875, 0.1292], ["Ga", 0.0, 0.9944, 0.0849], ["In", 0.2504, 0.2486, 0.0851], ["Ga", 0.9991, 0.4999, 0.0886], ["In", 0.2457, 0.7571, 0.0871], ["Ga", 0.5062, 0.9984, 0.0862], ["In", 0.7496, 0.2482, 0.0838], ["Ga", 0.5044, 0.4999, 0.0879], ["In", 0.7511, 0.7502, 0.0834], ["P", 0.1088, 0.379, 0.0472], ["P", 0.3969, 0.1306, 0.0451], ["P", 0.1193, 0.8765, 0.0396], ["P", 0.3868, 0.6258, 0.0504], ["P", 0.6273, 0.394, 0.0409], ["P", 0.8773, 0.1094, 0.042], ["P", 0.6222, 0.8839, 0.0432], ["P", 0.9039, 0.6256, 0.0426], ["Ga", 0.0159, 0.2276, 0.0102], ["In", 0.2594, 0.0134, 0.0005], ["Ga", 0.0671, 0.6977, 0.0017], ["In", 0.2394, 0.5203, 0.0071], ["Ga", 0.48, 0.2877, 0.0072], ["In", 0.766, 0.9879, 0.9855], ["Ga", 0.4852, 0.7658, 0.0102], ["In", 0.7861, 0.5034, 0.9955], ["O", 0.54, 0.0911, 0.628], ["O", 0.9378, 0.373, 0.7937], ["O", 0.9585, 0.5505, 0.7386], ["O", 0.7156, 0.0654, 0.6818], ["O", 0.822, 0.2677, 0.4971], ["O", 0.7316, 0.273, 0.8202], ["O", 0.0439, 0.7904, 0.7376], ["O", 0.4634, 0.9424, 0.5724], ["O", 0.8413, 0.1991, 0.7502], ["O", 0.6768, 0.4379, 0.5957], ["O", 0.5715, 0.5628, 0.542], ["Al", 0.4504, 0.9955, 0.8642], ["Al", 0.3783, 0.351, 0.9347], ["O", 0.2918, 0.0071, 0.8532], ["O", 0.4997, 0.9612, 0.4923], ["Al", 0.1939, 0.0046, 0.8929], ["Si", 0.0307, 0.905, 0.7119], ["Al", 0.6272, 0.7141, 0.5698], ["Al", 0.6507, 0.3982, 0.8003], ["Al", 0.5857, 0.9303, 0.5366], ["Si", 0.7945, 0.9952, 0.5725], ["O", 0.7527, 0.4974, 0.7775], ["Al", 0.6778, 0.5067, 0.6793], ["O", 0.2504, 0.7442, 0.9275], ["O", 0.2521, 0.5519, 0.5312], ["Si", 0.7972, 0.516, 0.6035], ["O", 0.5403, 0.7703, 0.5271], ["Al", 0.9894, 0.1324, 0.853], ["O", 0.8537, 0.7478, 0.4987], ["Al", 0.2427, 0.3697, 0.8685], ["Al", 0.0818, 0.6432, 0.7403], ["O", 0.4705, 0.642, 0.8656], ["O", 0.0871, 0.0712, 0.6061], ["Si", 0.3786, 0.7923, 0.9411], ["O", 0.5166, 0.0905, 0.8979], ["O", 0.9147, 0.2517, 0.8768], ["Si", 0.214, 0.0718, 0.7281], ["O", 0.5783, 0.6143, 0.6844], ["Al", 0.2238, 0.7738, 0.67], ["O", 0.6556, 0.7682, 0.9051], ["O", 0.5372, 0.4472, 0.8293], ["Si", 0.9746, 0.1546, 0.613], ["O", 0.1557, 0.6198, 0.7866], ["O", 0.9521, 0.5836, 0.8177], ["O", 0.8053, 0.3901, 0.9471], ["O", 0.1427, 0.5328, 0.6033], ["O", 0.8714, 0.5039, 0.5111], ["O", 0.234, 0.3365, 0.4826], ["O", 0.8687, 0.1358, 0.5812], ["O", 0.9686, 0.3772, 0.4549], ["Si", 0.4284, 0.0563, 0.6003], ["O", 0.6176, 0.6195, 0.457], ["O", 0.062, 0.8841, 0.4947], ["Si", 0.5893, 0.1442, 0.9343], ["O", 0.7996, 0.5389, 0.6515], ["Si", 0.5457, 0.2997, 0.7176], ["O", 0.775, 0.6399, 0.5759], ["Al", 0.4593, 0.6574, 0.6576], ["Si", 0.9651, 0.2457, 0.7659], ["O", 0.3777, 0.4381, 0.8897], ["O", 0.156, 0.6464, 0.6901], ["O", 0.4678, 0.6939, 0.9597], ["O", 0.6017, 0.2901, 0.763], ["O", 0.0301, 0.3368, 0.5338], ["Al", 0.5063, 0.6288, 0.4965], ["O", 0.4301, 0.864, 0.9028], ["O", 0.9285, 0.1283, 0.6597], ["O", 0.6722, 0.0332, 0.7764], ["O", 0.1014, 0.127, 0.8894], ["O", 0.6422, 0.3648, 0.6899], ["O", 0.5214, 0.1642, 0.7039], ["Al", 0.1723, 0.261, 0.5246], ["O", 0.0847, 0.8889, 0.9039], ["Si", 0.4989, 0.5054, 0.8714], ["Al", 0.7132, 0.1756, 0.7773], ["O", 0.8862, 0.9503, 0.5381], ["Si", 0.578, 0.4264, 0.5593], ["Al", 0.5374, 0.774, 0.8741], ["O", 0.6044, 0.0656, 0.9751], ["O", 0.6952, 0.8663, 0.5679], ["O", 0.5013, 0.7239, 0.6091], ["O", 0.368, 0.8682, 0.9843], ["O", 0.1066, 0.0877, 0.4469], ["O", 0.1703, 0.5684, 0.4506], ["Al", 0.0636, 0.4056, 0.5858], ["Si", 0.7692, 0.7502, 0.9317], ["O", 0.4473, 0.3994, 0.577], ["O", 0.4619, 0.0773, 0.8151], ["O", 0.2641, 0.1395, 0.7654], ["O", 0.141, 0.4699, 0.8512], ["Al", 0.8572, 0.2527, 0.9271], ["O", 0.2446, 0.053, 0.9395], ["O", 0.8997, 0.926, 0.6953], ["O", 0.8766, 0.8007, 0.9034], ["Al", 0.3451, 0.3914, 0.6753], ["O", 0.106, 0.6878, 0.8659], ["Si", 0.355, 0.2986, 0.5898], ["Si", 0.9224, 0.8784, 0.498], ["Al", 0.1827, 0.0269, 0.6428], ["O", 0.8162, 0.9578, 0.6207], ["O", 0.3574, 0.2863, 0.638], ["O", 0.4726, 0.8712, 0.7588], ["Al", 0.8539, 0.3441, 0.8408], ["O", 0.4228, 0.3679, 0.7185], ["Al", 0.6873, 0.1968, 0.5147], ["Si", 0.0935, 0.5882, 0.8294], ["O", 0.1874, 0.1134, 0.5214], ["O", 0.016, 0.1706, 0.8035], ["O", 0.8732, 0.9314, 0.4545], ["O", 0.1607, 0.1728, 0.9953], ["O", 0.9916, 0.2429, 0.9545], ["Al", 0.2736, 0.492, 0.4846], ["O", 0.2786, 0.9119, 0.4711], ["O", 0.9005, 0.0091, 0.9411], ["O", 0.6812, 0.0659, 0.5457], ["Si", 0.424, 0.8871, 0.7147], ["O", 0.0852, 0.0148, 0.7367], ["Al", 0.0963, 0.277, 0.679], ["Al", 0.1433, 0.1883, 0.939], ["O", 0.367, 0.3989, 0.986], ["Al", 0.5485, 0.9645, 0.7923], ["Si", 0.8942, 0.5117, 0.7795], ["O", 0.1867, 0.4038, 0.6767], ["Al", 0.1829, 0.6559, 0.5611], ["O", 0.284, 0.2559, 0.84], ["O", 0.9221, 0.9972, 0.86], ["O", 0.0351, 0.2871, 0.6253], ["O", 0.305, 0.968, 0.7137], ["O", 0.2314, 0.3095, 0.9216], ["O", 0.394, 0.1679, 0.5731], ["O", 0.5233, 0.9379, 0.6846], ["O", 0.646, 0.1426, 0.465], ["Si", 0.1164, 0.7434, 0.9101], ["Si", 0.8377, 0.0175, 0.6645], ["O", 0.9191, 0.4653, 0.5881], ["Si", 0.9332, 0.9305, 0.9021], ["O", 0.3216, 0.9862, 0.6243], ["O", 0.7792, 0.6079, 0.9412], ["O", 0.5445, 0.887, 0.839], ["O", 0.2213, 0.3207, 0.572], ["O", 0.1886, 0.1402, 0.6825], ["Si", 0.9214, 0.376, 0.5014], ["Al", 0.3829, 0.8435, 0.5031], ["O", 0.498, 0.2556, 0.9506], ["Al", 0.8985, 0.6371, 0.5367], ["O", 0.7972, 0.4643, 0.8637], ["O", 0.4294, 0.4945, 0.4733], ["O", 0.611, 0.3189, 0.5304], ["O", 0.5865, 0.4773, 0.9091], ["O", 0.0355, 0.6834, 0.5509], ["Al", 0.3744, 0.8123, 0.5917], ["Al", 0.1968, 0.544, 0.6518], ["O", 0.125, 0.8968, 0.6703], ["O", 0.3553, 0.5391, 0.6563], ["O", 0.3902, 0.7148, 0.4746], ["O", 0.2964, 0.7897, 0.5469], ["Al", 0.3183, 0.1322, 0.8148], ["O", 0.0473, 0.2779, 0.7283], ["O", 0.7199, 0.188, 0.9238], ["Si", 0.5769, 0.0659, 0.6747], ["O", 0.7711, 0.8085, 0.9762], ["Al", 0.7378, 0.4858, 0.9098], ["Al", 0.162, 1.0, 0.4884], ["O", 0.0387, 0.6942, 0.9474], ["O", 0.3741, 0.7691, 0.6892], ["O", 0.2595, 0.7371, 0.6201]]}, "structure_after_r2scan": {"lattice_angstrom": [[11.355, 0.0, 0.0], [0.0, 11.355, 0.0], [0.0, 0.0, 32.963]], "sites_fractional": [["Ga", 0.982, 0.9989, 0.4186], ["In", 0.2162, 0.2294, 0.4321], ["Ga", 0.0348, 0.4977, 0.4249], ["In", 0.2369, 0.7448, 0.4344], ["Ga", 0.5338, 0.0355, 0.4412], ["In", 0.7621, 0.2548, 0.4316], ["Ga", 0.5037, 0.5235, 0.4254], ["In", 0.7473, 0.735, 0.4384], ["P", 0.1267, 0.3667, 0.3806], ["P", 0.391, 0.1292, 0.3957], ["P", 0.1075, 0.8636, 0.3856], ["P", 0.3817, 0.6399, 0.3841], ["P", 0.6158, 0.3781, 0.3908], ["P", 0.8774, 0.137, 0.3817], ["P", 0.6179, 0.8782, 0.3955], ["P", 0.8928, 0.625, 0.3917], ["Ga", 0.0015, 0.2524, 0.3413], ["In", 0.2538, 0.9988, 0.3488], ["Ga", 0.9962, 0.7454, 0.3435], ["In", 0.2579, 0.5055, 0.3428], ["Ga", 0.4987, 0.2503, 0.3471], ["In", 0.7428, 0.9939, 0.3454], ["Ga", 0.5043, 0.7585, 0.3456], ["In", 0.7534, 0.5027, 0.3466], ["P", 0.1144, 0.125, 0.3014], ["P", 0.3856, 0.375, 0.3014], ["P", 0.1144, 0.625, 0.3014], ["P", 0.3856, 0.875, 0.3014], ["P", 0.6144, 0.125, 0.3014], ["P", 0.8856, 0.375, 0.3014], ["P", 0.6144, 0.625, 0.3014], ["P", 0.8856, 0.875, 0.3014], ["Ga", 0.0, 0.0, 0.2583], ["In", 0.25, 0.25, 0.2583], ["Ga", 0.0, 0.5, 0.2583], ["In", 0.25, 0.75, 0.2583], ["Ga", 0.5, 0.0, 0.2583], ["In", 0.75, 0.25, 0.2583], ["Ga", 0.5, 0.5, 0.2583], ["In", 0.75, 0.75, 0.2583], ["P", 0.1144, 0.375, 0.2153], ["P", 0.3856, 0.125, 0.2153], ["P", 0.1144, 0.875, 0.2153], ["P", 0.3856, 0.625, 0.2153], ["P", 0.6144, 0.375, 0.2153], ["P", 0.8856, 0.125, 0.2153], ["P", 0.6144, 0.875, 0.2153], ["P", 0.8856, 0.625, 0.2153], ["Ga", 0.0, 0.25, 0.1722], ["In", 0.25, 0.0, 0.1722], ["Ga", 0.0, 0.75, 0.1722], ["In", 0.25, 0.5, 0.1722], ["Ga", 0.5, 0.25, 0.1722], ["In", 0.75, 0.0, 0.1722], ["Ga", 0.5, 0.75, 0.1722], ["In", 0.75, 0.5, 0.1722], ["P", 0.1144, 0.125, 0.1292], ["P", 0.3856, 0.375, 0.1292], ["P", 0.1144, 0.625, 0.1292], ["P", 0.3856, 0.875, 0.1292], ["P", 0.6144, 0.125, 0.1292], ["P", 0.8856, 0.375, 0.1292], ["P", 0.6144, 0.625, 0.1292], ["P", 0.8856, 0.875, 0.1292], ["Ga", 0.9947, 0.9995, 0.0846], ["In", 0.2506, 0.2477, 0.0853], ["Ga", 0.9983, 0.5027, 0.0885], ["In", 0.2362, 0.7615, 0.0855], ["Ga", 0.5071, 0.9975, 0.0858], ["In", 0.7486, 0.2491, 0.0842], ["Ga", 0.5014, 0.5001, 0.0876], ["In", 0.7477, 0.7503, 0.0851], ["P", 0.1032, 0.3798, 0.0446], ["P", 0.3907, 0.1214, 0.0437], ["P", 0.1002, 0.8794, 0.0371], ["P", 0.3833, 0.6319, 0.0484], ["P", 0.6174, 0.3852, 0.0401], ["P", 0.8717, 0.1117, 0.0392], ["P", 0.6261, 0.8829, 0.0413], ["P", 0.8878, 0.619, 0.043], ["Ga", 0.0153, 0.2232, 0.0069], ["In", 0.2515, 0.0064, 0.9983], ["Ga", 0.9722, 0.7531, 0.9958], ["In", 0.2596, 0.493, 0.01], ["Ga", 0.4802, 0.2693, 0.0045], ["In", 0.7637, 0.9848, 0.9818], ["Ga", 0.4867, 0.7688, 0.008], ["In", 0.7705, 0.492, 0.9962], ["O", 0.5252, 0.0967, 0.6282], ["O", 0.9252, 0.3594, 0.7934], ["O", 0.9515, 0.5381, 0.7392], ["O", 0.7032, 0.0545, 0.6786], ["O", 0.8118, 0.2704, 0.4963], ["O", 0.7165, 0.2613, 0.8186], ["O", 0.0331, 0.7808, 0.7367], ["O", 0.4684, 0.9452, 0.572], ["O", 0.8263, 0.1898, 0.7485], ["O", 0.6494, 0.4477, 0.6015], ["O", 0.5575, 0.5612, 0.542], ["Al", 0.4489, 0.9859, 0.8597], ["Al", 0.3839, 0.337, 0.9302], ["O", 0.2893, 0.9985, 0.8507], ["O", 0.4955, 0.9647, 0.4903], ["Al", 0.1924, 0.9955, 0.8905], ["Si", 0.0183, 0.8932, 0.7101], ["Al", 0.6148, 0.7137, 0.569], ["Al", 0.6395, 0.3887, 0.798], ["Al", 0.5819, 0.9279, 0.5346], ["Si", 0.7881, 0.9882, 0.5711], ["O", 0.7444, 0.4882, 0.7786], ["Al", 0.6511, 0.4832, 0.6655], ["O", 0.2597, 0.7264, 0.9238], ["O", 0.2377, 0.5637, 0.5339], ["Si", 0.7839, 0.5143, 0.6033], ["O", 0.5473, 0.7694, 0.5236], ["Al", 0.9793, 0.1168, 0.852], ["O", 0.8474, 0.7485, 0.4962], ["Al", 0.2416, 0.3577, 0.8654], ["Al", 0.0706, 0.6348, 0.741], ["O", 0.4897, 0.6368, 0.8681], ["O", 0.0783, 0.0624, 0.604], ["Si", 0.3812, 0.7864, 0.9393], ["O", 0.5258, 0.0856, 0.8896], ["O", 0.8981, 0.232, 0.8753], ["Si", 0.202, 0.061, 0.7257], ["O", 0.5549, 0.5924, 0.6736], ["Al", 0.2032, 0.759, 0.6638], ["O", 0.6698, 0.7865, 0.9066], ["O", 0.5291, 0.4418, 0.8275], ["Si", 0.9642, 0.1421, 0.6127], ["O", 0.1465, 0.613, 0.7871], ["O", 0.9446, 0.5707, 0.8181], ["O", 0.7971, 0.379, 0.9473], ["O", 0.1124, 0.5184, 0.6056], ["O", 0.863, 0.507, 0.5092], ["O", 0.2237, 0.3454, 0.4833], ["O", 0.8588, 0.1294, 0.5806], ["O", 0.9585, 0.3781, 0.4537], ["Si", 0.4212, 0.0539, 0.5987], ["O", 0.6093, 0.6189, 0.4558], ["O", 0.0567, 0.8834, 0.4907], ["Si", 0.5861, 0.121, 0.9311], ["O", 0.7889, 0.5338, 0.6512], ["Si", 0.5318, 0.2886, 0.7156], ["O", 0.7621, 0.6345, 0.5746], ["Al", 0.4355, 0.6475, 0.6507], ["Si", 0.9501, 0.2327, 0.7653], ["O", 0.372, 0.4337, 0.8869], ["O", 0.1372, 0.6369, 0.6882], ["O", 0.48, 0.6962, 0.9571], ["O", 0.5927, 0.2834, 0.7601], ["O", 0.0183, 0.3357, 0.5326], ["Al", 0.4987, 0.6356, 0.4958], ["O", 0.4327, 0.8609, 0.9012], ["O", 0.921, 0.1144, 0.6595], ["O", 0.6615, 0.0201, 0.7716], ["O", 0.0966, 0.1158, 0.8866], ["O", 0.6229, 0.3461, 0.684], ["O", 0.5074, 0.1503, 0.7049], ["Al", 0.1616, 0.2639, 0.5236], ["O", 0.0906, 0.8734, 0.9018], ["Si", 0.497, 0.4967, 0.8705], ["Al", 0.6982, 0.1638, 0.7754], ["O", 0.8828, 0.9473, 0.5366], ["Si", 0.5611, 0.4274, 0.5609], ["Al", 0.5476, 0.7738, 0.8757], ["O", 0.5904, 0.0232, 0.9667], ["O", 0.6912, 0.8637, 0.5669], ["O", 0.4777, 0.7237, 0.6043], ["O", 0.3603, 0.8592, 0.9823], ["O", 0.0964, 0.0898, 0.4439], ["O", 0.1623, 0.5723, 0.451], ["Al", 0.0386, 0.3912, 0.5861], ["Si", 0.7811, 0.7379, 0.9297], ["O", 0.4285, 0.396, 0.575], ["O", 0.454, 0.0607, 0.8093], ["O", 0.2517, 0.1278, 0.7632], ["O", 0.1336, 0.4506, 0.848], ["Al", 0.8521, 0.2445, 0.9267], ["O", 0.2421, 0.0445, 0.9368], ["O", 0.8861, 0.9122, 0.6943], ["O", 0.8907, 0.7749, 0.9004], ["Al", 0.3303, 0.3841, 0.675], ["O", 0.1014, 0.6647, 0.8688], ["Si", 0.3394, 0.2934, 0.5893], ["Si", 0.9169, 0.8788, 0.4958], ["Al", 0.1729, 0.0148, 0.6406], ["O", 0.8143, 0.9485, 0.619], ["O", 0.3455, 0.2811, 0.6373], ["O", 0.4606, 0.8557, 0.7535], ["Al", 0.8398, 0.3283, 0.8399], ["O", 0.41, 0.3589, 0.7174], ["Al", 0.6798, 0.1978, 0.5149], ["Si", 0.0862, 0.5736, 0.8297], ["O", 0.1827, 0.1187, 0.5158], ["O", 1.0, 0.1548, 0.8023], ["O", 0.8651, 0.9328, 0.4528], ["O", 0.1602, 0.17, 0.9917], ["O", 0.9897, 0.2341, 0.9509], ["Al", 0.2622, 0.501, 0.4874], ["O", 0.2733, 0.9235, 0.4623], ["O", 0.9077, 0.9823, 0.9402], ["O", 0.678, 0.0616, 0.5429], ["Si", 0.4089, 0.8753, 0.7097], ["O", 0.0729, 0.0048, 0.7337], ["Al", 0.0807, 0.2606, 0.6789], ["Al", 0.1419, 0.1797, 0.9361], ["O", 0.3765, 0.3848, 0.9812], ["Al", 0.5402, 0.9464, 0.7875], ["Si", 0.8854, 0.4999, 0.7799], ["O", 0.1714, 0.387, 0.6778], ["Al", 0.1544, 0.6398, 0.5689], ["O", 0.2894, 0.2482, 0.8359], ["O", 0.9212, 0.977, 0.8584], ["O", 0.0206, 0.2755, 0.6252], ["O", 0.2922, 0.9588, 0.7097], ["O", 0.2351, 0.2958, 0.9178], ["O", 0.3791, 0.1641, 0.5718], ["O", 0.5082, 0.9282, 0.6798], ["O", 0.6367, 0.149, 0.4644], ["Si", 0.1213, 0.7284, 0.9115], ["Si", 0.827, 0.0052, 0.6636], ["O", 0.8914, 0.4422, 0.5861], ["Si", 0.94, 0.9095, 0.8999], ["O", 0.3119, 0.9742, 0.6199], ["O", 0.7662, 0.5981, 0.9396], ["O", 0.5422, 0.8738, 0.8357], ["O", 0.2057, 0.3166, 0.572], ["O", 0.1774, 0.1287, 0.68], ["Si", 0.9107, 0.3778, 0.5003], ["Al", 0.3722, 0.8607, 0.4973], ["O", 0.4968, 0.2323, 0.9479], ["Al", 0.8825, 0.64, 0.5351], ["O", 0.7909, 0.449, 0.8644], ["O", 0.417, 0.5022, 0.4739], ["O", 0.6092, 0.3198, 0.5346], ["O", 0.5782, 0.4529, 0.9085], ["O", 0.0146, 0.6799, 0.5546], ["Al", 0.3563, 0.8232, 0.5873], ["Al", 0.17, 0.524, 0.6538], ["O", 0.1102, 0.8852, 0.6673], ["O", 0.3283, 0.5304, 0.6531], ["O", 0.3846, 0.7244, 0.4732], ["O", 0.2921, 0.8316, 0.5409], ["Al", 0.313, 0.121, 0.8115], ["O", 0.0344, 0.2621, 0.7281], ["O", 0.7235, 0.1623, 0.9301], ["Si", 0.5637, 0.0578, 0.6736], ["O", 0.8182, 0.7919, 0.9753], ["Al", 0.7292, 0.4708, 0.9099], ["Al", 0.1559, 0.0007, 0.4847], ["O", 0.0535, 0.689, 0.9526], ["O", 0.3551, 0.7613, 0.682], ["O", 0.2325, 0.7313, 0.6115]]}, "definitions": "The barrier for holes is the channel's valence edge less the insulator's, and that for electrons is the insulator's conduction edge less the channel's. By our own rule, the glass's valence edge passes over one filled level for every 20 anions, which in oxides usually puts it 0.2 to 0.7 eV under the highest, and with nitrogen can put it further. Its conduction edge passes over up to as many empty levels that are spread over fewer than ten atoms.", "run_times": ["r²SCAN and HSE06 on the channel's crystal in our DFT code (8 atoms): 85 s on 16 vCPUs (Intel Xeon).", "melt, quench and vibrations of the glass with PET-MAD, 6 runs (116 atoms): 2,317 to 2,415 s each on 4 vCPUs (AMD EPYC).", "r²SCAN relaxation of the glass in our DFT code, 6 runs (116 atoms): 118 to 211 s each on 16 vCPUs (AMD EPYC, Intel Xeon).", "levels of the glass in our DFT code, once with HSE06 and twice with dielectric-dependent PBE0, 6 runs (116 atoms): 167 to 314 s each on 16 vCPUs (AMD EPYC, Intel Xeon).", "melt and quench of the insulator on the channel with PET-MAD, 10 runs (254 atoms): 779 to 1,832 s each on 16 vCPUs (AMD EPYC, Intel Xeon).", "r²SCAN relaxation of the stack in our DFT code, 10 runs (254 atoms): 167 to 515 s each on 16 vCPUs (AMD EPYC, Intel Xeon)."]}